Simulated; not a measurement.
{"formula": "YGa", "space_group": "Cmcm", "property": "relaxed structure and formation energy", "method": {"name": "r²SCAN", "program": "dft", "known_error": "On alloys and other crystals with few anions or none in our tests, it missed measured formation enthalpies by 0.05 eV per atom and volumes by 1.5% on average."}, "notes": ["A learned potential took the relaxation's first steps, and DFT finished it. No distortion of lower symmetry was looked for, except any that an order of spins or orbitals brings, so the crystal may be unstable against one.", "The hull is built from a list of measured and predicted phases of these elements, in the same method. Most of those were relaxed by a learned potential and then loosely by DFT, which in a few left the potential's cell as it was.", "In our tests the cohesive energies of 22 transition metals missed by 0.4 eV per atom on average, and a compound carries its elements' errors in proportion.", "The states at the Fermi level are averaged over about 0.1 eV."], "caution": "Some of these results are doubtful; see the notes after them.", "structure": {"cell": {"a": 4.32, "b": 10.872, "c": 4.07}, "sites": [["Y", "4c", 0, 0.1394, 0.25], ["Ga", "4c", 0, 0.4261, 0.25]], "relaxed_in": "r²SCAN", "before_relaxation": {"source": "a measured one from the Crystallography Open Database", "space_group": "Cmcm", "cell": {"a": 4.302, "b": 10.86, "c": 4.073}, "sites": [["Y", "4c", 0, 0.138, 0.25], ["Ga", "4c", 0, 0.417, 0.25]]}}, "values": {"formation_energy_eV_per_atom": -0.764, "energy_above_hull_meV_per_atom": 0, "cohesive_energy_eV_per_atom": 4.24, "band_gap_eV": 0.0, "states_at_fermi_level_per_eV_per_atom": 0.53, "unenhanced_sommerfeld_coefficient_mJ_per_K2_per_mol_of_atoms": 1.26, "density_g_per_cm3": 5.51, "volume_Å3_per_atom": 23.89, "magnetic_order": "ferromagnetic", "kind_of_order_is_decided_in_this_method": true, "net_moment_μB_per_formula_unit": 0.26, "dimensions_of_bonding": 3, "is_polar": false, "nearest_neighbours_Å": {"Ga–Ga": 2.59, "Y–Ga": 3.05}, "neighbours": {"Y": "7 Ga (4 at 3.05, 1 at 3.12 and 2 at 3.17 Å) and 6 Y (2 at 3.65 and 4 at 3.82 Å)", "Ga": "2 Ga at 2.59 Å (103° apart) and 7 Y (4 at 3.05, 1 at 3.12 and 2 at 3.17 Å)"}, "lowest_mixture_of_other_formulas": [{"formula": "Y5Ga6", "space_group": "Cmmm", "share_of_atoms": 0.688, "formation_energy_eV_per_atom": -0.765, "structure_is_by_analogy": true}, {"formula": "Y3Ga2", "space_group": "I4/mcm", "share_of_atoms": 0.312, "formation_energy_eV_per_atom": -0.653, "structure_is_from": "the Materials Project"}], "energy_above_that_mixture_meV_per_atom": -34}, "measured": ["Measured at an unlisted temperature: a = 4.302 Å, b = 10.860 Å and c = 4.073 Å (Schob and Parthé, Acta Crystallographica 19, 214, 1965; COD 2310244). The relaxed volume is 0.5% larger. In the measured cell, the relaxed fractional coordinates put every atom within 0.10 Å of its measured place.", "The measured enthalpy of formation is −0.74 ± 0.018 eV per atom, by direct synthesis calorimetry, taken here to be of the form with space group Cmcm (Meschel and Kleppa, Journal of Alloys and Compounds, 2000).", "A measured enthalpy of formation is usually for about 298 K, and from the elements in their standard states. It includes zero-point motion and the heat that the compound and its elements take up from 0 K, which a calculated formation energy leaves out.", "Measured: formation enthalpy -140 kJ/mol (powder, high-temperature direct synthesis calorimetry).", "Measured: volume 23.79 Å³/atom (diffraction)."], "notes_on_the_results": {"notes": ["The formation energy is relative to hcp Y (ferromagnetic in r²SCAN, unlike the real metal; the moments lower it by about 40 meV per atom) and α-Ga.", "Learned potentials relaxed some other structures of this formula and put them higher, and DFT didn't calculate them. The nearest are in space groups Pm-3m and P4/mmm, and are estimated to lie about 125 and 130 meV per atom higher.", "The relaxed crystal is itself among the listed phases, one from the Materials Project, and the Materials Project or the COD lists a sample in its space group.", "DFT often gives a metal weak moments that the real one lacks, so this one's may not be real."]}, "run_times": {"relaxation_and_ground_state": ["r²SCAN single point, 9 runs: from 3 s (4 atoms, 480 k-points, light settings) to 56 s (8 atoms, 240 k-points, spin-polarised, light settings) on 4 vCPUs (AMD EPYC), summing to 3.4 min.", "r²SCAN single point, 2 runs (8 atoms, spin-polarised, light settings): 13 s (240 k-points) and 41 s (270 k-points) on 16 vCPUs (AMD EPYC).", "r²SCAN relaxation, 3 runs (4 atoms): from 15 s (2,160 k-points, 4 steps) to 64 s (2,160 k-points, spin-polarised, 5 steps) on 16 vCPUs, summing to 1.7 min.", "r²SCAN relaxation (4 atoms, 400 k-points, 4 steps): 15 s on 4 vCPUs (AMD EPYC).", "r²SCAN single point with band energies (4 atoms, 2,160 k-points, bands at 347 k-points, spin-polarised): 18 s on 16 vCPUs (AMD EPYC).", "Together these used 62 vCPU-minutes."]}}